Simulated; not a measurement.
{"formula": "NaMnF3", "space_group": "Pnma", "property": "the elastic constants, and the bulk, shear and Young's moduli, in a hybrid", "method": {"name": "small strains in a hybrid, starting from the crystal as relaxed in PBE0", "program": "dft", "run_in": "PBE0", "as_run": ["The DFT code strained the relaxed crystal in PBE0. Its stresses aren't corrected for its coarse k-mesh, since r²SCAN may not hold this insulator's state."], "in_general": "The crystal is strained slightly along each independent direction, in the hybrid that relaxed it and its own magnetic order. Each cell's atoms are relaxed on a coarse k-mesh, and r²SCAN's change of stress on a fine one corrects for that, except in a magnetic or correlated insulator, or where a strain nearly closes r²SCAN's gap. The moduli are Hill's means at 0 K. The DFT code relaxes the crystal and each strained cell's atoms, and gives the stresses. Our own scripts combine them and fit the constants."}, "notes": ["The DFT code strained the relaxed crystal in PBE0. Its stresses aren't corrected for its coarse k-mesh, since r²SCAN may not hold this insulator's state."], "values": {"bulk_modulus_in_GPa": 64, "shear_modulus_in_GPa": 29, "Young's_modulus_in_GPa": 75}, "structure": {"cell": {"a": 5.764, "b": 8.02, "c": 5.544}, "sites": [["Na", "4c", 0.0569, 0.25, 0.5162], ["Mn", "4a", 0, 0, 0], ["F", "4c", 0.4467, 0.25, 0.3815], ["F", "8d", 0.1971, 0.563, 0.3069]], "relaxed_in": "PBE0", "starting_structure": "a measured one from the Crystallography Open Database"}, "notes_on_the_results": {"notes": ["Elastic constants in GPa (atoms relaxed under strains of about 1%, x along a and y in the plane of a and b): C₁₁ = 118, C₁₂ = 41.2, C₁₃ = 50.8, C₂₂ = 105, C₂₃ = 38.2, C₃₃ = 95.6, C₄₄ = 23.1, C₅₅ = 32.1, C₆₆ = 27.2.", "A polycrystal, by Hill's mean: bulk modulus 63.9 GPa, shear modulus 28.7 GPa, Young's modulus 74.8 GPa, Poisson's ratio 0.30."]}, "run_times": {"this_calculation": ["PBE0 relaxation in a fixed cell for the elastic constants, 7 runs (20 atoms, 18 k-points, spin-polarised): from 35 s (3 steps) to 79 s (4 steps) on 16 vCPUs, summing to 5.7 min."]}}